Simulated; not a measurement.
{"formula": "Y2AuIn", "space_group": "P4/mmm", "property": "optical response and colour of a metal", "method": {"name": "r²SCAN", "program": "dft", "known_error": "In our tests on 21 metals, its reflectance near 633 nm missed the measured one by 4 percentage points in the median, but by 19 to 28 in copper, TiN and AuAl₂, and in an earlier test by 38 in VN."}, "notes": ["The spectrum is that of independent particles, without local fields or spin–orbit coupling. The free electrons' damping isn't calculated, but taken as 0.1 eV. The transitions between bands are smeared by 0.1 eV, and their lifetimes, which would smooth peaks and dips, are left out.", "A reflectance is a flat surface's at normal incidence, and the colour is that of its mirror reflection in daylight. They and ε are means over polarisations. The film is free-standing and has that mean ε, and the sunlight is AM1.5G. The sphere is far smaller than the wavelength, and a value for a range is a mean over photon energy. The dip is the lowest clear local minimum from 390 to 750 nm, and its place is only rough.", "r²SCAN puts the filled d bands of Au too high, so any transitions from them begin too low, in a true metal by some tenths of an eV.", "The lowest plasmon is taken as the first energy at which ε₁ rises through zero with an ε₂ under 2, or under 5 if that zero is sharp. The strongest peak of energy loss can lie far higher. Over 8 eV ε₁ often grazes zero, so the plasmon can be many eV wide, and another zero could have counted. Its energy hasn't been tested against measurement."], "values": {"unscreened_plasma_energy_of_free_electrons_eV": 4.36, "least_unscreened_plasma_energy_over_polarisations_eV": 4.24, "polarisation_of_plasmon_and_onset": "none, as they are those of the mean ε", "lowest_plasmon_eV": 12.04, "interband_onset_eV": null, "reflectance_percent": {"450 nm": 49, "550 nm": 52, "633 nm": 53, "650 nm": 54}, "permittivity_at_633_nm": {"ε1": -1.3, "ε2": 18}, "dip_in_reflectance": {"wavelength_nm": 450, "reflectance_percent": 49}, "interband_ε2": {"0.5 eV": 32, "0.75 eV": 21, "1 eV": 20, "1.25 eV": 24, "1.5 eV": 25, "2 eV": 17, "3 eV": 13, "5 eV": 5.6}, "plasmonic_quality_−ε1/ε2_at_633_nm": 0.07, "colour_CIELAB": {"L*": 77, "a*": 0, "b*": 2, "C*": 2}, "sunlight_absorbed_by_an_opaque_piece_percent": 44, "daylight_through_a_10_nm_film_percent": 27, "width_of_hyperbolic_range_eV": 0.0, "absorption_of_a_small_sphere_in_water_um2_per_um3": {"400 to 700 nm": 17, "700 to 1350 nm": 5.9}, "mean_interband_ε2_from_800_to_2500_nm": 23}, "structure": {"cell": {"a": 3.608, "c": 7.646}, "sites": [["Y", "2g", 0, 0, 0.231], ["Au", "1c", 0.5, 0.5, 0], ["In", "1d", 0.5, 0.5, 0.5]], "relaxed_in": "r²SCAN", "starting_structure": "a calculated one from the Alexandria database"}, "ground_state": {"method": "r²SCAN", "program": "dft", "energy_above_hull_meV_per_atom": 27, "magnetic_order": "none"}, "notes_on_the_results": {"notes": ["The free electrons' plasma energy is 4.36 eV (4.2 across c and 4.6 along c). The mean ε₁ first rises through zero at 1.00 eV, but with an ε₂ of 22 that is too damped to count as a plasmon. The lowest zero that is sharp, or has little loss, is the plasmon at 12.04 eV.", "Up to 8 eV, the mean ε₂ of the transitions between bands has local peaks of 25 at 1.4 eV and 7.2 at 6.0 eV. It is already over 1 at 0.3 eV, the lowest energy that is looked at, so no onset is given. A clear window, in which it stays under 1 just above the plasmon, is looked for only where the plasmon lies under 5 eV.", "At 633 nm, by axis, ε is −2.1 + 18i across c and 0.15 + 18i along c. Depending on the polarisation, it reflects 54% across c and 52% along c, a contrast of 3 points by the unrounded values.", "Between 0.5 and 5 eV, a small sphere of it in water absorbs with its most prominent peak at 4.53 eV, where its cross-section for each volume is 75 μm² per μm³ and ε is −1.1 + 5.1i for the polarisation that absorbs most. The sphere's plasmon needs ε₁ near −3.5 and a small ε₂.", "From 5.60 eV to 5.97 eV, ε₁ is negative for one polarisation and positive for another, and that is the widest of several such stretches. But to count as hyperbolic it has to be larger in size than ε₂ in both, and no such range is 0.05 eV wide. Within that stretch it comes nearest at 5.80 eV, where ε is −0.53 + 7.0i across c and 0.54 + 7.0i along c."]}, "run_times": {"this_property": ["r²SCAN single point with independent-particle optics (4 atoms, 576 k-points, 68 bands, k·p interpolation between the k-points): 37 s on 4 vCPUs (AMD EPYC)."]}}